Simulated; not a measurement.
{"formula": "CaC18", "space_group": "P-62m", "property": "optical response and colour of a metal", "method": {"name": "r²SCAN+rVV10", "program": "dft", "known_error": "In our tests on 21 metals, its reflectance near 633 nm missed the measured one by 4 percentage points in the median, but by 19 to 28 in copper, TiN and AuAl₂, and in an earlier test by 38 in VN."}, "notes": ["The spectrum is that of independent particles, without local fields or spin–orbit coupling. The free electrons' damping isn't calculated, but taken as 0.1 eV. The transitions between bands are smeared by 0.1 eV, and their lifetimes, which would smooth peaks and dips, are left out.", "A reflectance is a flat surface's at normal incidence, and the colour is that of its mirror reflection in daylight. They and ε are means over polarisations. The film is free-standing and has that mean ε, and the sunlight is AM1.5G. The sphere is far smaller than the wavelength, and a value for a range is a mean over photon energy. The dip is the lowest clear local minimum from 390 to 750 nm, and its place is only rough.", "Local fields would change ε most for light polarised perpendicular to its layers.", "The lowest plasmon is taken as the first energy at which ε₁ rises through zero with an ε₂ under 2, or under 5 if that zero is sharp. The strongest peak of energy loss can lie far higher."], "caution": "Some of these results are doubtful; see the notes after them.", "structure": {"cell": {"a": 4.275, "c": 11.142}, "sites": [["Ca", "1a", 0, 0, 0], ["C", "1b", 0, 0, 0.5], ["C", "2d", "1/3", "2/3", 0.5], ["C", "3g", 0.3333, 0, 0.5], ["C", "6i", 0.3331, 0, 0.2032], ["C", "6i", 0.6669, 0, 0.2032]], "relaxed_in": "r²SCAN+rVV10", "starting_structure": "a guess, made by putting other elements into another crystal's structure, and relaxing or resizing it with learned potentials"}, "values": {"unscreened_plasma_energy_of_free_electrons_eV": 4.42, "least_unscreened_plasma_energy_over_polarisations_eV": 0.27, "polarisation_of_plasmon_and_onset": "across c", "lowest_plasmon_eV": 6.3, "interband_onset_eV": null, "reflectance_percent": {"450 nm": 14, "550 nm": 21, "633 nm": 37, "650 nm": 38}, "permittivity_at_633_nm": {"ε1": -1.7, "ε2": 2.3}, "dip_in_reflectance": {"wavelength_nm": 460, "reflectance_percent": 14}, "interband_ε2": {"0.5 eV": 11, "0.75 eV": 9.2, "1 eV": 15, "1.25 eV": 2.5, "1.5 eV": 2.2, "2 eV": 1.9, "3 eV": 2.3, "5 eV": 3.2}, "plasmonic_quality_−ε1/ε2_at_633_nm": 0.71, "colour_CIELAB": {"L*": 55, "a*": 14, "b*": 19, "C*": 23}, "sunlight_absorbed_by_an_opaque_piece_percent": 50, "daylight_through_a_10_nm_film_percent": 80, "width_of_hyperbolic_range_eV": 0.44, "absorption_of_a_small_sphere_in_water_um2_per_um3": {"400 to 700 nm": 24, "700 to 1350 nm": 16}, "mean_interband_ε2_from_800_to_2500_nm": 7.7}, "ground_state": {"method": "r²SCAN+rVV10", "program": "dft", "energy_above_hull_meV_per_atom": 20, "magnetic_order": "none"}, "notes_on_the_results": {"notes": ["The free electrons' plasma energy is 4.42 eV (5.4 across c and 0.3 along c). The plasmon is given for light polarised across c, where the crystal conducts best. That polarisation's ε₁ first rises through zero at 2.34 eV, but with an ε₂ of 3.1 that is too damped to count as a plasmon. With such a loss a zero counts only if its width is under a fifth of its energy, and this one's width is 1.13 eV. The lowest zero that is sharp, or has little loss, is the plasmon at 6.30 eV. By axis, the lowest plasmons are: 6.30 eV (a zero at 2.34 eV is too damped) across c and 1.60 eV along c.", "Up to 8 eV, the mean ε₂ of the transitions between bands has local peaks of 15 at 1.0 eV and 6.5 at 4.4 eV. For light polarised across c, the ε₂ of the transitions between bands is already over 1 at 0.3 eV, the lowest energy that is looked at, so no onset is given. A clear window, in which it stays under 1 just above the plasmon, is looked for only where the plasmon lies under 5 eV.", "At 633 nm, by axis, ε is −3.3 + 3.4i across c and 1.7 + 0.20i along c. Depending on the polarisation, it reflects 54% across c and 2% along c, a contrast of 53 points by the unrounded values.", "Between 0.5 and 5 eV, a small sphere of it in water absorbs with its most prominent peak at 1.35 eV, where its cross-section for each volume is 123 μm² per μm³ and ε is −3.6 + 0.40i for the polarisation that absorbs most. The sphere's plasmon needs ε₁ near −3.5 and a small ε₂.", "From 0.3 eV, the lowest energy that is looked at, to 0.74 eV the crystal is hyperbolic: ε₁ is negative for one polarisation and positive for another, and in both larger in size than ε₂. The loss matters least at 0.45 eV, where ε is −146 + 50i across c and 15 + 5.4i along c. Its upper end is set by the positive ε₁, and just beyond it ε is 12 + 12i along c. The next widest such range is from 1.63 to 1.83 eV.", "Along the direction that has next to no free electrons, ε₁ is negative near 1.2 eV, just above a strong transition between bands. Local fields would move that resonance up, and its lifetime, which the smearing here gives no far tail, would weaken it. So a contrast, a colour or a hyperbolic range that rests on it is unreliable."]}, "run_times": {"this_property": ["r²SCAN+rVV10 single point with independent-particle optics (19 atoms, 400 k-points, 114 bands, k·p interpolation between the k-points): 80 s on 4 vCPUs (AMD EPYC)."]}}